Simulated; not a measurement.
{"formula": "La2GeI2", "space_group": "P-3m1", "property": "orbital make-up of the electronic states", "method": {"name": "r²SCAN+rVV10, with Löwdin's projections of the states", "program": "our DFT code", "known_error": "In our tests on 61 crystals, our DFT code and VASP agreed within 0.05 eV on a centre and 1 point on a share nine times in ten, but another choice of orbitals often changes a share by 10 to 60% of itself, and typically moves a centre by 0.1 eV, or by 0.3 for an early metal's d and 0.7 for a metal's p."}, "notes": ["Our DFT code projects the states on free atoms' orbitals, made orthogonal by Löwdin's method, and our own script averages over energy, so counts and shares are approximate.", "A shell's centre is the mean energy of the middle 80% of its filled states, over all its element's atoms, and its marks are the means around their 10% and 90% points. Its count includes its share of the bonds, so a formally empty shell has one too.", "Energies are from the valence-band top, and states are counted down to −12 eV, or −17 for La 5d, Ge 4s, Ge 4p and I 5p. A shell may have gaps between its marks, so its centre is a mean and needn't be a level. Weight in a distant band can pull a mark far out, and the centre too.", "The shares of the highest filled and the lowest empty state are means over any states that are degenerate with them. Those within 0.3 eV can differ, since a flatter band nearby can outweigh that state.", "The rest of the states lies in shells that aren't named, such as most elements' outer s, or in no orbital, as between the atoms. Most metals' empty p shells aren't projected on, so their neighbours' counts and shares take in part of that weight.", "The d shell of La is wide enough to take in part of the neighbours' states, so its weight in the filled states can be too high.", "The f shell of La is empty in the free atom, so its count is mixed in from other states, and its weight in the filled states depends much on the projection.", "r²SCAN puts the empty f levels of La too low, so their share of the lowest empty states can be too high.", "These states are calculated without spin–orbit coupling, which would split I 5p."], "caution": "The crystal's structure or ground state is in some doubt; see the notes after the results.", "values": {"filled_shells": {"La 5d": {"electrons_per_atom": 1.9, "centre_eV": null, "lower_mark_eV": null, "upper_mark_eV": -0.2}, "La 4f": {"electrons_per_atom": 0.2, "centre_eV": -1.03, "lower_mark_eV": -3.6, "upper_mark_eV": -0.1}, "Ge 4s": {"electrons_per_atom": 1.4, "centre_eV": -6.8, "lower_mark_eV": -7.0, "upper_mark_eV": -6.3}, "Ge 4p": {"electrons_per_atom": 3.3, "centre_eV": -0.52, "lower_mark_eV": -3.7, "upper_mark_eV": -0.1}, "I 5p": {"electrons_per_atom": 5.3, "centre_eV": -3.05, "lower_mark_eV": -3.8, "upper_mark_eV": -2.4}}, "shares_within_0.3_eV_of_the_valence_band_top_percent": {"Ge 4p": 49, "La 5d": 39, "La 4f": 6, "I 5p": 5, "the rest": 2}, "shares_within_0.3_eV_of_the_conduction_band_bottom_percent": {"La 5d": 88, "I 5p": 4, "La 4f": 3, "Ge 4p": 3, "the rest": 3}, "shares_of_the_highest_filled_state_percent": {"Ge 4p": 45, "La 5d": 32, "I 5p": 12, "La 4f": 10, "the rest": 1}, "shares_of_the_lowest_empty_state_percent": {"La 5d": 94, "I 5p": 3, "the rest": 3}}, "structure": {"cell": {"a": 4.471, "c": 10.877}, "sites": [["La", "2d", "1/3", "2/3", 0.1544], ["Ge", "1a", 0, 0, 0], ["I", "2d", "1/3", "2/3", 0.6564]], "relaxed_in": "r²SCAN+rVV10", "starting_structure": "a measured one from the Crystallography Open Database"}, "ground_state": {"method": "r²SCAN+rVV10", "program": "our DFT code", "energy_above_hull_meV_per_atom": 0, "magnetic_order": "none"}, "notes_on_the_results": {"notes": ["Part of La 5d lies far down, among the s bands, which pull its lower mark down to −7.7 eV, and can pull its centre too, which comes out at −1.92 eV, so neither is given as a value.", "The remaining notes are on the crystal's structure and ground state.", "At its size, the gap in r²SCAN+rVV10 is typically 20 to 40% too narrow, by our tests, and can be under half the real one."]}, "run_times": {"this_property": ["Our DFT code, r²SCAN+rVV10 single point with density of states (5 atoms, 192 k-points, 980-point k-mesh for the density of states): 9 s on 16 vCPUs (AMD EPYC)."]}}